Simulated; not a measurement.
{"formula": "Tl2HfBr4F2", "space_group": "C2/m", "property": "effective masses", "method": {"name": "r²SCAN+rVV10 without spin–orbit coupling or phonons, as the bare bands' conductivity masses, averaged over each edge's carriers at 300 K", "program": "The DFT code and BoltzTraP2 26.3.1", "known_error": "In our tests against HSE06 with spin–orbit coupling, r²SCAN's mean masses were 8% off for the electrons of 12 semiconductors and 13% off for the holes of nine, which were mostly too light."}, "notes": ["A carrier's mass is the harmonic mean over directions.", "The distance to the next band is the least at one k-point, among the states within 0.1 eV of the edge.", "Spin–orbit coupling on its heavy atoms can change the masses markedly.", "Coordinates of k are in the reciprocal axes of the conventional cell.", "The remaining notes are on the crystal's structure and ground state.", "The gap of a halide in r²SCAN+rVV10 is typically 25 to 35% too narrow, by our tests."], "structure": {"cell": {"a": 11.436, "b": 7.449, "c": 5.71, "beta": 101.11}, "sites": [["Tl", "4i", 0.3263, 0, 0.6841], ["Hf", "2a", 0, 0, 0], ["Br", "8j", 0.104, 0.2529, 0.7927], ["F", "4i", 0.1365, 0, 0.2679]], "relaxed_in": "r²SCAN+rVV10", "starting_structure": "a calculated one from the Alexandria database"}, "values": {"electron_mass_mₑ": 1.2, "electron_masses_by_direction_mₑ": {"along b": 0.6, "at 18° from a": 1.9, "at 18° from the normal to the ab plane": 3.1}, "electron_density_of_states_mass_mₑ": 1.4, "effective_density_of_conduction_states_at_300_K_per_cm3": 4.1e+19, "conduction_bottom_at": "Γ", "distance_to_the_next_conduction_band_eV": 1.06, "hole_mass_mₑ": 1.5, "hole_masses_by_direction_mₑ": {"at 20° from [101]": 0.73, "at 17° from [10−1]": 2.8, "along b": 3.5}, "hole_density_of_states_mass_mₑ": 1.9, "effective_density_of_valence_states_at_300_K_per_cm3": 6.5e+19, "valence_top_at": "zone-boundary point k = (0, 0, 0.5)", "distance_to_the_next_valence_band_eV": 0.11}, "ground_state": {"method": "r²SCAN+rVV10", "program": "dft", "energy_above_hull_meV_per_atom": 76, "magnetic_order": "none"}, "run_times": {"this_property": ["r²SCAN+rVV10 single point with band energies, 6 runs (9 atoms, 45 k-points): from 6 s (bands at 67 k-points) to 14 s (bands at 266 k-points) on 16 vCPUs, summing to 55 s.", "BoltzTraP2, band interpolation and Boltzmann transport (9 atoms, 5 bands, 658 irreducible k-points): 26 s on 4 vCPUs (AMD EPYC).", "Together these used 16 vCPU-minutes."]}}